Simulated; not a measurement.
{"formula": "K2Cu(SeO3)2", "space_group": "C2/m", "property": "refractive index and optical absorption", "method": {"name": "r²SCAN by independent particles, moved to HSE06's gap, without excitons, local fields, phonons or spin–orbit coupling", "program": "dft", "known_error": "We have no test on magnets, and in our tests on 54 other crystals with direct gaps over 1.2 eV, it missed the refractive index measured below the gap by 3% on average."}, "notes": ["The onsets share the error of HSE06's gap. In our tests on nine magnetic oxides of copper, HSE06's gap was always wider than the measured one, by 1.4 eV on average.", "The remaining notes are on the crystal's structure and ground state.", "r²SCAN can choose the wrong magnetic order, or give one to a crystal that really has none."], "caution": "Some of these results are doubtful; see the notes after them.", "values": {"refractive_index_at_long_wavelengths": 1.76, "electronic_permittivity": 3.12, "refractive_index_at_589_nm": 1.79, "refractive_index_at_589_nm_by_polarisation": {"at 47° from c": 1.66, "at 22° from a": 1.83, "along b": 1.89}, "birefringence_at_long_wavelengths": 0.21, "birefringence_at_589_nm": 0.236, "abbe_number": 35, "onset_of_direct_absorption_at_1_per_μm_eV": 4.13, "onset_above_band_gap_eV": 0.09, "onset_of_direct_absorption_at_10_per_μm_eV": 4.14, "direct_absorption_at_589_nm_per_μm": 0, "efficiency_of_an_ideal_solar_cell_0.5_μm_thick_by_direct_absorption_percent": 0.0}, "structure": {"cell": {"a": 10.027, "b": 5.349, "c": 6.844, "beta": 114.72}, "sites": [["K", "4i", 0.1849, 0, 0.5799], ["Cu", "2a", 0, 0, 0], ["Se", "4i", 0.3772, 0, 0.1138], ["O", "4i", 0.2877, 0, 0.2717], ["O", "8j", -0.0049, 0.2501, 0.2092]], "relaxed_in": "r²SCAN", "starting_structure": "a guess, made by putting other elements into another crystal's structure, and relaxing or resizing it with learned potentials"}, "ground_state": {"method": "r²SCAN", "program": "dft", "energy_above_hull_meV_per_atom": 0, "magnetic_order": "antiferromagnetic"}, "notes_on_the_results": {"notes": ["Every transition is moved up by 2.28 eV, which makes the least direct gap 4.13 eV, as in HSE06. The band gap in HSE06 is 4.04 eV, and without phonons nothing is absorbed between the two.", "The transition across r²SCAN's least direct gap is weak: its Kane energy 2|p|²/m is 0.06 eV, as a mean over polarisations. No transition at that point up to 3.0 eV higher has a mean Kane energy of 1 eV. But absorption is strong just above that gap, so the transition across the least direct gap doesn't describe the edge.", "Some polarisation reaches 1 per μm at 4.13 eV, and at 4.33 eV all of them do, a spread of 0.21 eV. The first polarisation lies at 14° from b and the last at 16° from c, 82° apart.", "Up to 11 eV, the mean ε₂, smoothed by 0.1 eV, has 5 peaks, of which the lowest in energy and the most prominent are 0.92 at 4.2 eV, 1.1 at 5.6 eV, 2.6 at 8.1 eV and 3.2 at 9.6 eV.", "The shift exceeds the gap that it corrects, so the strength of the absorption near the edge is uncertain. Where that absorption is strong, the index is uncertain too, even at long wavelengths. In a magnet one shift for all transitions is crude, and those within an ion's own shell, which colour many such crystals, are missing. Local fields, which are strong in a molecule or a molecular ion, would lower the index most along its bonds, and can halve the birefringence.", "The remaining notes are on the crystal's structure and ground state.", "Without a U, the gap in r²SCAN of a compound with moments on an open d shell can be several times too narrow."]}, "run_times": {"this_property": ["HSE06 single point with band energies (22 atoms, 24 k-points, bands at 5 k-points, spin-polarised): 45 s on 16 vCPUs (AMD EPYC).", "r²SCAN single point with independent-particle optics (22 atoms, 120 k-points, 175 bands, k·p interpolation between the k-points, spin-polarised): 3.3 min on 16 vCPUs (Intel Xeon).", "r²SCAN single point with independent-particle optics (22 atoms, 120 k-points, 1 k-point for the optics, 33 empty bands, spin-polarised): 1.8 min on 16 vCPUs (Intel Xeon).", "Together these used 93 vCPU-minutes."]}}